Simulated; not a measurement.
{"formula": "Pb3O2(SeO3)", "space_group": "Cmc2_1", "property": "dielectric response", "method": {"name": "r²SCAN perturbation theory for the field, and r²SCAN+rVV10 finite displacements for the vibrations, at 0 K", "program": "dft", "known_error": "In our tests of r²SCAN on salts of Pb or Bi, without spin–orbit coupling, the static permittivity was typically 17% from the measured one and up to 68% (12 crystals), and no electronic permittivity under 10 was compared with a measurement."}, "notes": ["r²SCAN can greatly overstate the polar distortion of a salt of Pb or Bi, and the frequencies and the static permittivity may then be well off.", "The indices and the reflectance, at normal incidence, hold well below the gap and above the vibrations, and the polarisability is by Clausius and Mossotti's relation. A single permittivity is a mean over directions, and the single index and the reflectance follow from the mean electronic permittivity. The principal indices are listed lowest first, and the birefringence is their spread.", "Tensors have x along a and y in the plane of a and b, and a Born tensor is that of the atom at its site's listed position, with a row for each direction of the field. An element's sites are numbered in the structure's order.", "The listed frequencies are harmonic, at Γ and transverse, with each degenerate set given once. Stability away from Γ wasn't calculated.", "The static permittivity is for a cell that keeps its shape, so it leaves out any part from a piezoelectric strain.", "The remaining notes are on the crystal's structure and ground state.", "The gap in r²SCAN+rVV10 is typically 20 to 30% too narrow, by our tests.", "With spin–orbit coupling a gap in r²SCAN+rVV10 is usually too narrow, so it needn't be nearer the real one than the gap without."], "values": {"static_permittivity": 19.5, "electronic_permittivity": 5.04, "ionic_permittivity": 14.5, "refractive_index": 2.24, "principal_refractive_indices": [2.21, 2.241, 2.281], "birefringence": 0.072, "reflectance_below_the_gap": 0.147, "electronic_polarisability_Å3_per_formula_unit": 22.0, "static_permittivity_tensor": [[25.1, 0, 0], [0, 11.1, 0], [0, 0, 22.4]], "electronic_permittivity_tensor": [[5.2, 0, 0], [0, 5.02, 0], [0, 0, 4.88]], "born_charges_e": [{"site": "Pb1", "mean": 3.06, "tensor": [[2.96, 0, 0], [0, 2.56, 0.04], [0, 0.02, 3.66]]}, {"site": "Pb2", "mean": 3.04, "tensor": [[3.23, -0.04, 0.22], [-0.01, 2.84, 0.14], [0.24, -0.02, 3.05]]}, {"site": "Se", "mean": 2.87, "tensor": [[3.59, 0, 0], [0, 3.6, -0.52], [0, -0.28, 1.42]]}, {"site": "O1", "mean": -2.15, "tensor": [[-1.87, 0, 0], [0, -3.15, -0.77], [0, -0.01, -1.44]]}, {"site": "O2", "mean": -2.15, "tensor": [[-2.84, -1.08, 1.15], [-1.14, -1.96, 0.57], [0.36, 0, -1.66]]}, {"site": "O3", "mean": -2.77, "tensor": [[-2.73, 0.22, -0.08], [0.18, -2.39, -0.2], [-0.09, -0.39, -3.21]]}], "infrared_active_frequencies_cm-1": [43, 43, 61, 63, 75, 76, 78, 95, 98, 101, 108, 111, 123, 125, 132, 145, 156, 160, 163, 180, 242, 284, 315, 318, 357, 373, 384, 388, 415, 430, 437, 440, 460, 521, 702, 704, 705, 789, 789], "permittivity_that_each_adds": [1.03, 0.03, 0.92, 0.0, 0.09, 3.29, 0.24, 2.99, 0.05, 0.39, 0.86, 0.2, 0.17, 0.02, 0.03, 0.04, 0.01, 0.25, 0.0, 0.2, 0.7, 0.12, 0.0, 0.01, 0.63, 0.33, 0.0, 0.76, 0.27, 0.03, 0.0, 0.31, 0.0, 0.07, 0.2, 0.2, 0.01, 0.0, 0.02], "other_optical_frequencies_cm-1": [36, 56, 87, 94, 105, 114, 171, 282, 362, 394, 518, 671], "highest_polar_longitudinal_frequency_cm-1": 795}, "structure": {"cell": {"a": 10.523, "b": 10.64, "c": 5.728}, "sites": [["Pb", "4a", 0, 0.1182, 0], ["Pb", "8b", 0.2469, 0.1146, 0.4993], ["Se", "4a", 0, 0.3721, 0.5542], ["O", "4a", 0, 0.2198, 0.4664], ["O", "8b", 0.1284, 0.4308, 0.4063], ["O", "8b", 0.134, 0.0026, 0.2364]], "relaxed_in": "r²SCAN+rVV10", "starting_structure": "a measured one from the Crystallography Open Database"}, "ground_state": {"method": "r²SCAN+rVV10", "program": "dft", "energy_above_hull_meV_per_atom": 0, "magnetic_order": "none"}, "notes_on_the_results": {"notes": ["Light that passes straight through the layers has indices of 2.210 and 2.281, which differ by 0.072.", "For a field straight across the layers the static permittivity is 11.1. Of the 14.5 that the ions add to the mean permittivity, 3.29 comes from the vibration at 76 cm⁻¹ (kinetic energy 39% Se, 32% O and 29% Pb) and 2.99 from that at 95 cm⁻¹ (45% O, 38% Se and 17% Pb). The lowest vibration that adds 0.1 or more is at 43 cm⁻¹ (93% Pb), and adds 1.03. The polar vibrations' mean frequency, weighted by what each adds and taken over inverse squares, is 85 cm⁻¹.", "The lowest optical vibration's kinetic energy is 86% Pb, and the highest one's 89% O and 11% Se."]}, "run_times": {"this_property": ["r²SCAN+rVV10 finite-difference Γ-point phonons with their ground state (18 atoms, 36 k-points): 2.6 min on 16 vCPUs (Intel Xeon).", "r²SCAN DFPT permittivity and Born charges with their ground state (18 atoms, 36 k-points, further k-points of its own for the field's response): 36 s on 16 vCPUs (AMD EPYC).", "Together these used 51 vCPU-minutes."]}}